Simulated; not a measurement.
{"property": "core-level binding energies and their shifts (XPS)", "surface": "hydroxylated monoclinic HfO₂(-111), with 2.3 terminal OH and 2.3 bridging OH per nm²", "species": "PCl3 (phosphorus trichloride), adsorbed whole. 2 of its Cl are each bonded to 1 Hf of the surface.", "structure_from": "r²SCAN+rVV10 in our DFT code relaxed it, after a search with a learned potential. It's the lowest structure found in which the adsorbate stays whole, but the search also met a lower product of a reaction. In that functional it lies at -0.91 eV from the clean slab and the free adsorbate.", "series": ["Core levels after adsorption of the compounds MCl3 on hydroxylated monoclinic HfO₂(-111), with 2.3 terminal OH and 2.3 bridging OH per nm², changing the central atom M", "Core levels after adsorption of PCl3 on hydroxylated crystalline oxides, changing the oxide", "Core levels after adsorption of PCl3 on the metals, nitrides and oxides that meet in selective deposition, changing the surface", "Core levels after adsorption of PCl3 on monoclinic HfO₂(-111), changing how the surface is ended"], "slab": "The slab was cut from the bulk crystal, with 3 trilayers, of which the lowest is held. Water was split on it, at places that were sought with the learned potential PET-MAD and ranked in r²SCAN+rVV10. Its back has the same ending, which is held too. Here its cell has 12 H, 78 O, 36 Hf, P and 3 Cl in all, on 1.31 nm², which makes 0.76 of the added species per nm². A terminal OH can lean over to bridge two Hf at almost no change of energy, so an adsorbate can move it. On the like face of ZrO₂ every OH is bridging.", "definition": "A binding energy is the energy that takes one electron out of that atom's core shell, with the other electrons relaxed and the nuclei held, as in the main line of an X-ray photoelectron spectrum (XPS). It counts from the clean face's vacuum level, with the substrate's own lines held where they are on the clean face, as spectra are aligned in practice. A measured spectrum counts from the sample's Fermi level, and so lies several eV lower, so it's the distances between the lines here, the substrate's included, that compare with one. A shift is this line less the other, so that a positive one is a higher binding energy. Its initial-state part is the change in the depth of the shell's Kohn–Sham level without a hole, and its final-state part is the rest, which is negative where the hole is better screened. Satellites, multiplets and vibrations are left out.", "method": "Plane-wave PAW DFT in VASP 6.6.1, in r²SCAN, HSE06 and PBEsol, all on that one structure, with a cutoff of 450 eV, real-space projectors, Gaussian smearing of 0.05 eV, the Γ point, and the Coulomb kernel cut off across the vacuum. The PAW files are H, O, Hf_sv_GW, P_GW and Cl_GW. Each energy is the difference of two self-consistent total energies, with and without the hole (ΔSCF). The hole is spherical and has no spin, and the rest of the core is frozen. The runs have no spin. The electron leaves the slab. Our own classical correction turns the thin slab, with a hole in every cell, into a thick solid with one hole. It treats the hole as a charge in a layered dielectric (after Komsa and Pasquarello, Phys. Rev. Lett. 110, 095505, 2013), whose permittivity is the slab's own answer to a field in r²SCAN. With a hole the bands' fillings are held, with few or no empty bands, so VASP's warnings of too few bands and of their order are expected. The energy is minimised until a step gains under 3 meV, or for at most 16 steps (twice, if those still gain over 30), in PBEsol from the ground state's orbitals, and then in each other functional from the last one's. That aims at the state which grows out of the ground state, though where the hole pulls an empty level down, electrons can drift into it. Charges are Bader's, from critic2, and count the hole's own. They're only a rough guide to a shift, since a hole makes its atom's basin swell, and the border between two atoms of one element moves easily. So a species' gain of Bader electrons overstates what the hole draws from the slab, most of all where its atom is bonded to the surface. A bond here is a distance within about 0.4 Å of the sum of two covalent radii.", "scale": "The calculation gives only differences, so each functional is made to match one measured line of each element, which no shift depends on: P 2p3/2 at 137.04 eV in PH3 gas (our estimate from the 136.87 eV of Perry et al., 1974, on a later calibration); Cl 2p3/2 at 207.39 eV in HCl gas (as given by Beach, 1985); Hf 4f7/2 at 14.2 eV from the Fermi level in hafnium (as given by the X-Ray Data Booklet), with HSE06 made to match r²SCAN on HfCl4 gas instead; O 1s at 539.9 eV in H2O gas (as given by Ozaki et al., 2016). ", "known_errors": "Our lab check was on OH, water and small molecules on oxides, half of them on TiO₂. r²SCAN missed 14 measured shifts between two lines of one element in one sample by 0.30 eV on average, or 11% of their mean size (HSE06 by 0.31 eV and PBEsol by 0.29 eV), and by 1.1 at most, and had the right sign in 14 of the 14 of 0.2 eV or more. It missed 4 distances between lines of unlike elements by 0.34 eV on average, or 0.16% (HSE06 by 0.26 eV and PBEsol by 0.53 eV), and by 0.5 at most. That met our own marks. It had no case like this one, with such a species on this sort of substrate, so these values' errors may be larger. A transition metal's own line in a compound is less sure: r²SCAN missed 6 measured shifts of Ti, Cr, Fe and Co between gases by 0.45 eV on average, or 18% (HSE06 by 0.30 eV). The scale of Hf is set in a metallic crystal, and carries over to other materials less well. On such scales r²SCAN's binding energies of gases were off from measurements by -0.1 to +0.1 eV for Sn, -1.2 to -0.3 eV for Ti, -1.1 to -0.3 eV for Cr, +0.3 to +0.4 eV for Fe and +0.2 to +0.9 eV for Co (at most 0.3%), and no other element was tested. A distance between such a line and another element's has that error too, and shifts between like compounds should be surer. On the molecules by which we chose the PAW files, r²SCAN's shifts differed on average from those of all-electron PySCF, whose whole core relaxes, by 0.25 eV for P (7%; 6 molecules; 0.10 eV in the final-state part alone), 0.09 eV for Cl (3%; 7 molecules; 0.03 eV in the final-state part alone), 0.04 eV for Hf (2%; 3 molecules; 0.25 eV in the final-state part alone) and 0.03 eV for O (2%; 8 molecules; 0.05 eV in the final-state part alone). In tests on a few insulators and semiconductors, a line moved by 0.03 eV on average and 0.16 at most with the holes twice as far apart, at the same coverage (21 holes, in PBEsol); by 0.03 eV on average and 0.10 at most with a thicker slab (9 holes, in PBEsol); by 0.01 eV on average and 0.08 at most with a finer k-mesh (15 holes, in PBEsol); by 0.03 eV on average and 0.13 at most with a cutoff of 600 eV and exact projectors (9 holes, in r²SCAN). Between our thin slabs of one compound, the distance of the substrate's own lines from each other varies by up to about 0.4 eV (0.7 in SrTiO₃). No shift of a surface species from a free molecule was checked against measurements, and such a one also has the error of the face's vacuum level. The lines are for this coverage, and include the field of the species in the other cells. In three PBEsol tests outside metals, a quarter of the coverage moved a line by 0.14 to 0.37 eV, or 14 to 27% of the species' change to the vacuum level. A line also depends on its structure: bonds 0.02 Å shorter moved one molecule's Hf 4f by 0.22 eV.", "substrate": {"about": "Its own lines are of a hole on one atom near the clean slab's middle, which is only 5 Å under its outermost atoms, moved by their initial-state shifts to the mean of that element's atoms there.", "binding_energy_eV": {"Hf 4f7/2": {"r²SCAN": 21.33, "HSE06": 21.31, "PBEsol": 20.97}, "O 1s": {"r²SCAN": 535.2, "HSE06": 535.2, "PBEsol": 535.35}}, "standard_deviation_of_those_atoms'_levels_in_r²SCAN_eV": {"Hf": 0.05, "O": 0.21}, "electronic_permittivity_in_the_slab's_middle_in_r²SCAN": 4.5, "change_of_the_vacuum_level_from_the_clean_face's_in_r²SCAN_eV": -0.09}, "lines": [{"line": "P 2p3/2", "atom": "P1", "which_is": "P in PCl3, bonded to 3 Cl", "atoms_like_it_with_itself": 1, "bond_lengths_ang": {"Cl": [2.07, 2.1, 2.12]}, "height_over_the_clean_face's_outermost_heavy_atom_ang": 1.4, "doubt": "Its energy was slow to settle, probably as electrons drifted into a level that the hole pulls down. So every functional's value may include some or all of that transfer, and a measured line may be split, or lie higher. ", "binding_energy_eV": {"r²SCAN": 138.83, "HSE06": 139.1, "PBEsol": 138.61}, "shifts": [{"from": "free PCl3's P bonded to 3 Cl", "eV": {"r²SCAN": -1.03, "HSE06": -0.89, "PBEsol": -1.12}, "initial-state_part_in_r²SCAN_eV": 0.42, "final-state_part_in_r²SCAN_eV": -1.45}], "in_r²SCAN": {"bader_charge_without_and_with_the_hole_e": [1.52, 0.96], "species'_gain_of_bader_electrons_with_the_hole": 0.29, "correction_for_the_hole's_images_already_included_eV": 2.75}}, {"line": "Cl 2p3/2", "atom": "Cl2", "which_is": "Cl in PCl3, bonded to P, and to Hf of the surface", "atoms_like_it_with_itself": 2, "bond_lengths_ang": {"P": [2.1], "surface Hf": [2.94]}, "height_over_the_clean_face's_outermost_heavy_atom_ang": 1.0, "binding_energy_eV": {"r²SCAN": 205.53, "HSE06": 205.56, "PBEsol": 205.44}, "shifts": [{"from": "free PCl3's Cl bonded to P", "eV": {"r²SCAN": -0.86, "HSE06": -0.83, "PBEsol": -0.95}, "initial-state_part_in_r²SCAN_eV": 0.55, "final-state_part_in_r²SCAN_eV": -1.41}], "in_r²SCAN": {"bader_charge_without_and_with_the_hole_e": [-0.5, 0.09], "species'_gain_of_bader_electrons_with_the_hole": 0.17, "range_of_the_like_atoms'_initial-state_shifts_from_this_one_eV": [0.0, 0.07], "correction_for_the_hole's_images_already_included_eV": 2.73}}, {"line": "Cl 2p3/2", "atom": "Cl3", "which_is": "Cl in PCl3, bonded to P", "atoms_like_it_with_itself": 1, "bond_lengths_ang": {"P": [2.07]}, "height_over_the_clean_face's_outermost_heavy_atom_ang": 3.4, "binding_energy_eV": {"r²SCAN": 205.25, "HSE06": 205.3, "PBEsol": 205.18}, "shifts": [{"from": "free PCl3's Cl bonded to P", "eV": {"r²SCAN": -1.14, "HSE06": -1.1, "PBEsol": -1.2}, "initial-state_part_in_r²SCAN_eV": 0.1, "final-state_part_in_r²SCAN_eV": -1.24}], "in_r²SCAN": {"bader_charge_without_and_with_the_hole_e": [-0.52, 0.12], "species'_gain_of_bader_electrons_with_the_hole": 0.21, "correction_for_the_hole's_images_already_included_eV": 2.91}}, {"line": "Hf 4f7/2", "atom": "Hf4", "which_is": "surface Hf bonded to 6 O, and to Cl of the species", "atoms_like_it_with_itself": 2, "bond_lengths_ang": {"O": [1.99, 2.1, 2.13, 2.14, 2.15, 2.25], "species Cl": [2.94]}, "height_over_the_clean_face's_outermost_heavy_atom_ang": -1.9, "binding_energy_eV": {"r²SCAN": 21.48, "HSE06": 21.48, "PBEsol": 21.12}, "shifts": [{"from": "the substrate's own line", "eV": {"r²SCAN": 0.15, "HSE06": 0.17, "PBEsol": 0.14}, "initial-state_part_in_r²SCAN_eV": 0.14, "final-state_part_in_r²SCAN_eV": 0.01}], "in_r²SCAN": {"bader_charge_without_and_with_the_hole_e": [2.63, 2.76], "range_of_the_like_atoms'_initial-state_shifts_from_this_one_eV": [0.0, 0.07], "correction_for_the_hole's_images_already_included_eV": 2.36}}], "agreement_of_the_functionals": {"shifts_whose_sign_they_agree_on": 4, "shifts_whose_sign_they_disagree_on": 0, "their_mean_span": "0.12 eV, or 15% of the shifts' mean size"}, "clean_face's_top_atoms'_binding_energies_in_r²SCAN_eV": ["Hf bonded to 7 O, 1.9 Å deep: 21.28", "Hf bonded to 7 O, 2.2 Å deep: 21.59", "Hf bonded to 6 O, 1.9 Å deep: 21.52"], "structure": {"about": "In Å, with z along the outward normal. The atoms with lines are numbered, and the rest of the species and the slab's nearest atoms follow.", "cell_ang": [[11.87, 0.0, 0.0], [-4.945, 11.033, 0.0], [0.0, 0.0, 25.0]], "atoms": ["P1 0.00 0.00 0.00", "Cl2 1.69 1.20 -0.33", "Cl3 0.02 0.09 2.07", "Hf4 1.47 1.31 -3.25", "Cl 0.86 -1.93 -0.16", "O 1.53 1.08 -5.24", "O 3.48 1.86 -3.10", "O 2.55 -0.52 -3.30", "O 0.19 -0.24 -2.52", "O 1.03 3.35 -2.72", "O -0.60 1.74 -4.01", "Hf 1.32 -2.14 -3.00", "H -0.49 3.09 -0.84", "O 3.06 -2.92 -2.02", "H 3.56 -2.17 -1.59", "H -2.10 1.54 -1.61", "H -1.20 -4.26 -0.81", "O 0.38 -4.05 -2.70", "O 4.31 -0.60 -1.36", "Hf 4.56 0.00 -3.29", "Hf -0.26 1.88 -6.11", "O -2.62 0.79 -2.00", "Hf -1.58 -0.24 -3.61", "Hf -1.04 3.69 -3.31", "O 2.97 4.30 -4.53"]}, "run_times": ["the ground state of a slab in VASP, in PBEsol and then r²SCAN and then HSE06, with its answer to a field (130 atoms): 3,834 s on 16 vCPUs (Intel Xeon).", "a core hole of a slab in VASP, in PBEsol and then r²SCAN and then HSE06, 4 runs (130 atoms): 1,986 to 2,630 s each on 16 vCPUs (AMD EPYC, Intel Xeon)."]}